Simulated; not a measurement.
{"formula": "Pd13Tl9", "space_group": "P-3m1", "property": "optical response and colour of a metal", "method": {"name": "r²SCAN", "program": "dft", "known_error": "In our tests on 21 metals, its reflectance near 633 nm missed the measured one by 4 percentage points in the median, but by 19 to 28 in copper, TiN and AuAl₂, and in an earlier test by 38 in VN."}, "notes": ["The spectrum is that of independent particles, without local fields or spin–orbit coupling. The free electrons' damping isn't calculated, but taken as 0.1 eV. The transitions between bands are smeared by 0.1 eV, and their lifetimes, which would smooth peaks and dips, are left out.", "A reflectance is a flat surface's at normal incidence, and the colour is that of its mirror reflection in daylight. They and ε are means over polarisations. The film is free-standing and has that mean ε, and the sunlight is AM1.5G. The sphere is far smaller than the wavelength, and a value for a range is a mean over photon energy.", "The lowest plasmon is taken as the first energy at which ε₁ rises through zero with an ε₂ under 2, or under 5 if that zero is sharp. The strongest peak of energy loss can lie far higher. Over 8 eV ε₁ often grazes zero, so the plasmon can be many eV wide, and another zero could have counted. Its energy hasn't been tested against measurement."], "values": {"unscreened_plasma_energy_of_free_electrons_eV": 3.29, "polarisation_of_plasmon_and_onset": "none, as they are those of the mean ε", "lowest_plasmon_eV": 10.62, "interband_onset_eV": null, "reflectance_percent": {"450 nm": 52, "550 nm": 58, "633 nm": 62, "650 nm": 63}, "permittivity_at_633_nm": {"ε1": -8.1, "ε2": 17}, "interband_ε2": {"0.5 eV": 116, "0.75 eV": 69, "1 eV": 43, "1.25 eV": 28, "1.5 eV": 22, "2 eV": 16, "3 eV": 8.7, "5 eV": 7.0}, "plasmonic_quality_−ε1/ε2_at_633_nm": 0.48, "colour_CIELAB": {"L*": 81, "a*": 1, "b*": 7, "C*": 7}, "sunlight_absorbed_by_an_opaque_piece_percent": 35, "daylight_through_a_10_nm_film_percent": 30, "width_of_hyperbolic_range_eV": 0.0, "absorption_of_a_small_sphere_in_water_um2_per_um3": {"400 to 700 nm": 22, "700 to 1350 nm": 4.6}, "mean_interband_ε2_from_800_to_2500_nm": 51}, "structure": {"cell": {"a": 9.062, "c": 5.71}, "sites": [["Pd", "1a", 0, 0, 0], ["Pd", "3e", 0.5, 0, 0], ["Pd", "3f", 0.5, 0, 0.5], ["Pd", "6i", 0.1591, 0.8409, 0.2468], ["Tl", "1b", 0, 0, 0.5], ["Tl", "2d", "1/3", "2/3", 0.2518], ["Tl", "6i", 0.193, 0.807, 0.7538]], "relaxed_in": "r²SCAN", "starting_structure": "a measured one from the Crystallography Open Database"}, "ground_state": {"method": "r²SCAN", "program": "dft", "energy_above_hull_meV_per_atom": 21, "magnetic_order": "none"}, "notes_on_the_results": {"notes": ["The free electrons' plasma energy is 3.29 eV (3.3 across c and 3.4 along c). With the transitions between bands, the lowest plasmon lies at 10.62 eV, where the mean ε₁ rises through zero and ε₂, with the free electrons' part, is 1.8.", "The mean ε₂ of the transitions between bands is already over 1 at 0.3 eV, the lowest energy that is looked at, so no onset is given. A clear window, in which it stays under 1 just above the plasmon, is looked for only where the plasmon lies under 5 eV.", "The absorption of a small sphere of it in water has no strong, clear peak between 0.5 and 5 eV, but rises to 68 μm² per μm³ by 5 eV. The sphere's plasmon needs ε₁ near −3.5 and a small ε₂.", "From 3.65 eV to 4.02 eV, ε₁ is negative for one polarisation and positive for another, and that is the widest of several such stretches. But to count as hyperbolic it has to be larger in size than ε₂ in both, and no such range is 0.05 eV wide. Within that stretch it comes nearest at 3.88 eV, where ε is −0.60 + 7.5i across c and 0.16 + 8.5i along c."]}, "run_times": {"this_property": ["r²SCAN single point with independent-particle optics (22 atoms, 180 k-points, 45-point k-mesh for the optics, 361 bands, k·p interpolation between the k-points): 94 s on 16 vCPUs (AMD EPYC)."]}}